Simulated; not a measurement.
{"formula": "LiFeMo2O8", "space_group": "P-1", "property": "altermagnetism and spin splitting", "method": {"name": "r²SCAN+U (U = 2.5 eV on Fe and 2.7 eV on Mo)", "program": "dft", "known_error": "Its classing of a given order agreed with a second analysis for all 137 antiferromagnets in our tests, so it is as sure as the calculated order and structure."}, "notes": ["The remaining notes are on the crystal's structure and ground state.", "In our tests on oxides, the gap in r²SCAN with a U missed measured ones by 0.5 eV on average, and was about as often too wide as too narrow.", "r²SCAN+U can choose the wrong magnetic order, or give one to a crystal that really has none."], "values": {"is_altermagnet": false, "largest_spin_moment_within_a_sphere_μB": 3.99}, "measured": ["Measured: ordered moment 4.23 μB (for Fe, 1.5 K, neutron powder diffraction)."], "structure": {"cell": {"a": 6.767, "b": 7.135, "c": 7.37, "alpha": 91.01, "beta": 110.18, "gamma": 105.06}, "sites": [["Li", "2i", 0.2259, 0.0505, 0.2522], ["Fe", "2i", 0.4021, 0.6015, 0.8172], ["Mo", "2i", 0.1774, 0.5349, 0.2828], ["Mo", "2i", 0.3329, 0.0772, 0.7852], ["O", "2i", 0.0938, 0.9854, 0.8278], ["O", "2i", 0.1113, 0.5492, 0.8479], ["O", "2i", 0.235, 0.542, 0.5361], ["O", "2i", 0.2562, 0.0778, 0.5383], ["O", "2i", 0.2814, 0.7729, 0.2401], ["O", "2i", 0.3121, 0.3689, 0.2288], ["O", "2i", 0.4247, 0.3397, 0.8886], ["O", "2i", 0.4827, 0.8885, 0.8448]], "relaxed_in": "r²SCAN+U (U = 2.5 eV on Fe and 2.7 eV on Mo)", "starting_structure": "a measured one from the Crystallography Open Database"}, "ground_state": {"method": "r²SCAN+U", "program": "dft", "energy_above_hull_meV_per_atom": 0, "magnetic_order": "antiferromagnetic"}, "notes_on_the_results": {"notes": ["In the calculated order, spins are opposed in all of the Fe–Fe pairs at 3.13 Å. The real crystal's pattern can be another.", "It isn't an altermagnet, since a translation takes one spin's atoms to the other's, which makes the two spins' bands the same at every k-point. None of the orders that were searched is one."]}}